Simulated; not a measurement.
{"molecule": "W(PH3)", "what": "How (phosphine)tungsten ionises, takes up an electron and breaks into ions, in the gas", "formula": "H3PW", "ligands": {"PH3": "phosphine"}, "about": "Each species is calculated as one molecule in vacuum, in its lowest form found. Molecules are chosen to fill series, and some have never been made.", "series": ["The ions of M(PH3), in the gas", "The ions of WL (L neutral), in the gas", "The ions of W(CO)ₙ(PH3), in the gas", "Ions by the loss of PH3 from M(PH3), in the gas", "Ions by the loss of L from WL (L neutral), in the gas", "Ions by the loss of PH3 from W(CO)ₙ(PH3), in the gas"], "method": {"program": "PySCF 2.15.1, with density fitting. Our own code converges most of its orbitals, by direct minimisation, moves the atoms, and does some of its sums in a faster order.", "structures": "Relaxed in ωB97X-D3(BJ) and def2-TZVP (def2-SVP on C and H past 12 atoms), with core potentials beyond Kr, and with diffuse s and p functions for an anion. Differences of its forces gave the harmonic vibrations. Hirshfeld's charges and spins rest on spherical, spin-restricted Hartree–Fock atoms in their ground configurations, with fractional fillings.", "search": "A neutral's shapes, conformers and spins were searched with the learned potential OrbMol-v2, and then with DFT. Each ion was relaxed in its likely spins, first in def2-SVP, from the neutral's structure, from forms that the potential proposed and, with up to 8 atoms, from stretched and bent ones. It's the lowest form that any start reached, even if its bonds changed. Other isomers weren't searched for, and may lie lower.", "energies": "Differences of single points on those structures, with all electrons and scalar relativity (X2C), in x2c-TZVPPall with diffuse s, p and d functions (on H, x2c-TZVPall with a diffuse s). Each electronic state is the lowest found in ωB97X-D3(BJ), and the other methods start from it. Open shells are unrestricted, and so is a singlet where that was found to lower it. The main method is ωB97M-V, whose VV10 term is added after convergence, and B2GP-PLYP is a double hybrid. Each species has the spin that is lowest in ωB97M-V, unless all three other functionals put another lower. PBE0, and r²SCAN more so, tend to spread a hole or an extra electron too widely, which makes such ions too stable. An anion counts only if it holds its electron, in ωB97M-V and at its own structure, since the energy of one that doesn't depends on the basis.", "CCSD(T)": "On BHandHLYP's determinant of the same state, in x2c-QZVPPall with diffuse s to f functions (on H, x2c-TZVPPall with diffuse s and p). The empty orbitals are cut to the natural ones with fillings over about 10⁻⁴, and MP2 adds the rest. The valence is correlated, with the outer core of groups 1 to 12 and the filled d shell of groups 13 and 14. It isn't extrapolated to a complete basis.", "shared_terms": "Every method's value includes the same spin–orbit shift, from two-component X2C with Boettger's screening, in a split-valence basis, with 30% exact and 70% non-collinear Slater exchange, whose spin part is scaled where a transition metal's spin would otherwise change. In tests that scaling itself lowered a state by up to 0.14 eV (2% of an ionisation energy), and which states had it isn't recorded. The shift can also miss much of a degenerate level's lowering, which matters most in small radicals of heavy metals. Adiabatic values and thresholds are for 0 K, with the same unscaled zero-point energies. Vertical ones have none. An affinity is positive where the anion lies below the neutral.", "neutrals_whose_search_was_refined_in_PBE0-D3(BJ)_in_dft": ["PH3"]}, "checks_against_measurements": ["On 24 measured vertical ionisation energies of transition metals' compounds (d⁰ and d¹⁰ halides and oxides, metallocenes and two carbonyls), ωB97M-V is off by a mean of 0.22 eV (2.3%), which passes the limit of 5% that was set beforehand, as do its trends. It had no case like this one, so this counts as unchecked.", "On 23 measured adiabatic ionisation energies of transition metals' compounds (small oxides, carbonyls, Cp compounds and three monofluorides), ωB97M-V is off by a mean of 0.22 eV (2.9%), which passes the limit of 5% that was set beforehand, as do its trends. It had no case like this one, so this counts as unchecked.", "On 36 measured adiabatic electron affinities of transition metals' compounds (mostly oxides and carbonyls, with only two halides), ωB97M-V is off by a mean of 0.20 eV (9.8%), which passes the limit of 12% that was set beforehand, as do its trends. It had no case like this one, so this counts as unchecked.", "On 14 measured vertical detachment energies (two thirds of them of metal halides' closed-shell anions), ωB97M-V is off by a mean of 0.13 eV (2.7%), but that is too few to judge. It gave no value for 1 more. Its mean signed error is -2.0%, and its largest is 0.22 eV. Its differences between related molecules are 17% off, and 5 of the 5 that are clearly not zero have the right sign. The other methods' mean errors are PBE0-D3(BJ) 11.1% on 14, r²SCAN-D4 15.0% on 14, B2GP-PLYP-D3(BJ) 5.4% on 14, CCSD(T) 1.2% on 14.", "On 16 measured thresholds of dissociative ionisation (of halomethanes, three hydrides and three carbonyls), ωB97M-V is off by a mean of 0.25 eV (2.1%), which passes the limit of 3% that was set beforehand, as do its trends. It had no case like this one, so this counts as unchecked.", "Vertical affinities and the other thresholds have no check of their own."], "check_of_the_search": "120 of these molecules, of up to 25 atoms, were drawn at random and calculated again from other starts, with twice the search. Of 63 main-group ones, 59 kept their ionisation energies and adiabatic affinity within 0.05 eV (about 0.5% of an ionisation energy), and in 1 a value changed by over 0.2 eV or only one search found the ion. Of 57 with a transition metal, 54 kept their ionisation energies and adiabatic affinity within 0.05 eV (about 0.5% of an ionisation energy), and in none a value changed by over 0.2 eV or only one search found the ion.", "check_in_a_second_code": "Psi4 1.11 repeated ωB97M-V's single points for 56 small molecules drawn at random, from its own first guess and with no search for the electronic state. Of 99 adiabatic ionisation energies and affinities, 88 agree within 0.02 eV (about 0.2% of an ionisation energy, or 1% of an affinity), and 9 differ by over 0.1 eV. In 8 of those Psi4's total energies are the higher, as they would be if it stopped in a higher state. The median difference is 0.3 meV. ", "doubts": ["Some of these results are doubtful; see the notes after them."], "ionisation": {"vertical_ionisation_energy": {"eV": {"ωB97M-V": 6.25, "PBE0-D3(BJ)": 5.91, "r²SCAN-D4": 5.87, "B2GP-PLYP-D3(BJ)": 6.1, "CCSD(T)": 6.21}, "agreement": "They agree on its sign, and span 0.38 eV (6% of ωB97M-V's).", "of_which_eV": {"spin–orbit": 0.34}}, "adiabatic_ionisation_energy": {"eV": {"ωB97M-V": 6.24, "PBE0-D3(BJ)": 5.91, "r²SCAN-D4": 5.87, "B2GP-PLYP-D3(BJ)": 6.08, "CCSD(T)": 6.19}, "agreement": "They agree on its sign, and span 0.37 eV (6% of ωB97M-V's).", "of_which_eV": {"zero-point": 0.02, "spin–orbit": 0.34}}, "the_ion's_relaxation_from_the_neutral's_structure_in_ωB97M-V_eV": -0.03, "the_orbital_that_is_emptied_in_ωB97M-V": {"percent_on": {"W 6s": 84, "W 5d": 6, "beyond the free atoms' filled and partly filled shells": 5}, "rms_radius_Å": 2.1, "without_that_electron_it_is_a": "sextet"}}, "attachment": {"vertical_electron_affinity": {"eV": {"ωB97M-V": 0.24, "PBE0-D3(BJ)": 0.44, "r²SCAN-D4": 0.52, "B2GP-PLYP-D3(BJ)": 0.25, "CCSD(T)": 0.41}, "agreement": "They agree on its sign, and span 0.28 eV (117% of ωB97M-V's).", "of_which_eV": {"spin–orbit": -0.27}}, "adiabatic_electron_affinity": {"the_ion_is": "rearranged", "eV": {"ωB97M-V": 2.15, "PBE0-D3(BJ)": 2.17, "r²SCAN-D4": 2.26, "B2GP-PLYP-D3(BJ)": 2.09, "CCSD(T)": 2.14}, "agreement": "They agree on its sign, and span 0.17 eV (8% of ωB97M-V's).", "of_which_eV": {"zero-point": 0.17, "spin–orbit": -0.11}}, "anion's_vertical_detachment_energy": {"the_ion_is": "rearranged", "eV": {"ωB97M-V": 1.45, "PBE0-D3(BJ)": 1.21, "r²SCAN-D4": 1.17, "B2GP-PLYP-D3(BJ)": 1.35, "CCSD(T)": 1.46}, "agreement": "They agree on its sign, and span 0.29 eV (20% of ωB97M-V's).", "of_which_eV": {"spin–orbit": 0.19}}, "the_ion's_relaxation_from_the_neutral's_structure_in_ωB97M-V_eV": -1.58, "the_extra_electron's_orbital_in_the_relaxed_anion_in_ωB97M-V": {"percent_on": {"W 5d": 46, "W 6s": 42, "beyond the free atoms' filled and partly filled shells": 7}, "rms_radius_Å": 2.0, "without_that_electron_it_is_a": "quintet"}, "notes": ["W(PH3)⁻ has 1 stretched or broken P–H bond (3.99 Å) and 2 new W–H contacts at a bonding distance (1.79, 2.20 Å).", "A spectrum is unlikely to show the adiabatic value, since that form is so unlike the neutral, and a barrier may lie between them.", "In the search's def2-SVP, the lowest form with the neutral's bonds is a sextet 1.8 eV higher, which may not be a minimum."]}, "breaking": {"a_threshold_is": "The least energy that an electron has to bring, for two parts at rest in their lowest forms. An ion can appear later than that, since no barrier or rate of breaking is calculated, and attachment happens only at the molecule's resonances, which aren't calculated either. A negative threshold means that the step gives out energy. To break a bond into neutrals or an ion pair, an electron usually has to excite the molecule first, which can take several eV more than the energy given. Only the breaks that are listed were calculated, and another, such as one within a ligand or the loss of H2 or HX, may need less.", "breaks": [{"parts": [{"species": "W", "name": "tungsten atom", "spins": {"W": "septet", "W⁺": "sextet", "W⁻": "sextet"}, "in_ωB97M-V_eV": {"adiabatic ionisation energy": 7.57, "adiabatic electron affinity": 1.06}}, {"species": "PH3", "name": "phosphine", "spins": {"PH3": "singlet", "PH3⁺": "doublet"}, "in_ωB97M-V_eV": {"adiabatic ionisation energy": 9.85}, "notes": ["No form of PH3⁻ was found that holds its electron and lies less than 1 eV above PH3, in ωB97X-D3(BJ) and without zero-point energy."]}], "thresholds": [{"bond dissociation energy at 0 K": "W(PH3) → W + PH3", "eV": {"ωB97M-V": 0.97, "PBE0-D3(BJ)": 0.68, "r²SCAN-D4": 0.56, "B2GP-PLYP-D3(BJ)": 1.06, "CCSD(T)": 0.87}, "agreement": "They agree on its sign, and span 0.50 eV (52% of ωB97M-V's).", "of_which_eV": {"zero-point": -0.07, "spin–orbit": 0.39}}, {"dissociative ionisation": "e⁻ + W(PH3) → W⁺ + PH3 + 2 e⁻", "eV": {"ωB97M-V": 8.55, "PBE0-D3(BJ)": 8.49, "r²SCAN-D4": 8.48, "B2GP-PLYP-D3(BJ)": 8.59, "CCSD(T)": 8.5}, "agreement": "They agree on its sign, and span 0.11 eV (1% of ωB97M-V's).", "of_which_eV": {"zero-point": -0.07, "spin–orbit": 0.09}, "dissociation_energy_of_W(PH3)⁺_into_these_in_ωB97M-V_eV": 2.31}, {"dissociative ionisation": "e⁻ + W(PH3) → W + PH3⁺ + 2 e⁻", "eV": {"ωB97M-V": 10.82, "PBE0-D3(BJ)": 10.4, "r²SCAN-D4": 10.24, "B2GP-PLYP-D3(BJ)": 10.74, "CCSD(T)": 10.68}, "agreement": "They agree on its sign, and span 0.58 eV (5% of ωB97M-V's).", "of_which_eV": {"zero-point": -0.08, "spin–orbit": 0.39}, "dissociation_energy_of_W(PH3)⁺_into_these_in_ωB97M-V_eV": 4.58}, {"dissociative attachment": "e⁻ + W(PH3) → W⁻ + PH3", "eV": {"ωB97M-V": -0.09, "PBE0-D3(BJ)": -0.08, "r²SCAN-D4": -0.13, "B2GP-PLYP-D3(BJ)": 0.05, "CCSD(T)": -0.23}, "agreement": "They leave its sign open, as one is within 0.05 eV of zero, and span 0.28 eV (311% of ωB97M-V's).", "of_which_eV": {"zero-point": -0.07, "spin–orbit": 0.37}, "dissociation_energy_of_W(PH3)⁻_into_these_in_ωB97M-V_eV": 2.06}, {"ion pair": "e⁻ + W(PH3) → W⁻ + PH3⁺ + e⁻", "eV": {"ωB97M-V": 9.76, "PBE0-D3(BJ)": 9.64, "r²SCAN-D4": 9.55, "B2GP-PLYP-D3(BJ)": 9.73, "CCSD(T)": 9.58}, "agreement": "They agree on its sign, and span 0.21 eV (2% of ωB97M-V's).", "of_which_eV": {"zero-point": -0.08, "spin–orbit": 0.37}}]}], "notes": ["In ωB97M-V the lowest dissociative ionisation here is e⁻ + W(PH3) → W⁺ + PH3 + 2 e⁻, at 8.55 eV. It's the lowest in the other methods too."]}, "structures": [{"species": "W(PH3)", "spin": "quintet", "⟨S²⟩_in_ωB97M-V": 6.25, "spins_relaxed": ["singlet", "triplet", "quintet", "septet"], "electronic_energies_of_other_low_spins_over_this_one_eV": {"septet": {"ωB97M-V": 0.17, "PBE0-D3(BJ)": -0.25, "r²SCAN-D4": -0.36, "B2GP-PLYP-D3(BJ)": 0.11}}, "starts_relaxed": {"by the learned potential": 112, "by DFT": 20}, "in_ωB97X-D3(BJ)": {"parts": [{"part": "W", "count": 1, "Hirshfeld_charge_e": -0.22, "Hirshfeld_spin": 3.69}, {"part": "PH3", "count": 1, "distances_Å": {"W–P": 2.405}, "Hirshfeld_charge_e": 0.22, "Hirshfeld_spin": 0.31}], "zero_point_energy_eV": 0.73, "harmonic_wavenumbers_cm⁻¹": "292 415 416 1030 1117 1117 2464 2464 2468", "atoms_Å": "W 0.000 0.000 0.000; P -0.686 1.404 -1.828; H -1.934 2.057 -1.749; H -0.821 0.829 -3.110; H 0.120 2.511 -2.169"}}, {"species": "W(PH3)⁺", "spin": "sextet", "⟨S²⟩_in_ωB97M-V": 8.76, "spins_relaxed": ["doublet", "quartet", "sextet"], "starts_relaxed": {"by the learned potential": 24, "by DFT": 7}, "in_ωB97X-D3(BJ)": {"parts": [{"part": "W", "count": 1, "Hirshfeld_charge_e": 0.54, "Hirshfeld_spin": 4.76}, {"part": "PH3", "count": 1, "distances_Å": {"W–P": 2.435}, "Hirshfeld_charge_e": 0.46, "Hirshfeld_spin": 0.24}], "zero_point_energy_eV": 0.748, "harmonic_wavenumbers_cm⁻¹": "314 464 465 1011 1111 1111 2520 2536 2536", "atoms_Å": "W 0.000 0.000 0.000; P -0.708 1.452 -1.822; H -1.962 2.063 -1.666; H -0.824 0.842 -3.081; H 0.129 2.545 -2.093"}}, {"species": "W(PH3)⁻", "spin": "quartet", "⟨S²⟩_in_ωB97M-V": 3.81, "spins_relaxed": ["doublet", "quartet", "sextet"], "starts_relaxed": {"by the learned potential": 24, "by DFT": 9}, "in_ωB97X-D3(BJ)": {"parts": [{"part": "W", "count": 1, "Hirshfeld_charge_e": -0.38, "Hirshfeld_spin": 2.86}, {"part": "PH3", "count": 1, "distances_Å": {"W–P": 2.377}, "Hirshfeld_charge_e": -0.62, "Hirshfeld_spin": 0.14}], "zero_point_energy_eV": 0.557, "harmonic_wavenumbers_cm⁻¹": "280 330 350 404 731 1007 1671 1918 2298", "atoms_Å": "W 0.000 0.000 0.000; P 0.605 -2.069 -1.002; H 1.996 -2.054 -0.657; H -0.674 0.809 1.453; H 0.749 -0.866 -1.875"}}], "notes_on_the_results": {"doubts": ["The spin–orbit shift, which is only rough for a transition metal's ions, is 0.39 eV for W(PH3) → W + PH3 (and over 0.3 eV for the vertical ionisation energy, the adiabatic ionisation energy and 3 more thresholds).", "The methods disagree on the spin of W(PH3): the septet is lower in PBE0-D3(BJ) and r²SCAN-D4, by up to 0.36 eV. The relaxed W(PH3) is taken as the quintet in every method.", "The quintet of W lies too close to its septet to be sure of its spin.", "In ωB97M-V the neutral is 0.82 eV lower at the anion's structure than at its own, so it has a lower form."]}, "run_times": ["search over shapes, conformers and spins, with the learned potential OrbMol-v2 (5 atoms): 44 s on 4 vCPUs (AMD EPYC).", "ωB97X-D3(BJ) relaxations of a neutral species, with its vibrations, and its single points in four functionals and with spin–orbit coupling, and its ions at that structure, its Hartree–Fock orbitals and its dipole in small fields, in PySCF, 3 runs (1 to 5 atoms): 26 to 761 s each on 4 vCPUs (AMD EPYC).", "CCSD(T) in a quadruple-zeta basis, in PySCF, 3 runs (5 atoms): 128 to 299 s each on 8 vCPUs (AMD EPYC).", "search over the ions' shapes, conformers and spins, with the learned potential OrbMol-v2, 2 runs (4 to 5 atoms): 14 to 16 s each on 4 vCPUs (AMD EPYC).", "ωB97X-D3(BJ) relaxations of a cation, with its vibrations, and its single points in four functionals and with spin–orbit coupling, in PySCF, 3 runs (1 to 5 atoms): 25 to 252 s each on 4 vCPUs (AMD EPYC, Intel Xeon).", "ωB97X-D3(BJ) relaxations of an anion, with its vibrations, and its single points in four functionals and with spin–orbit coupling, in PySCF, 2 runs (1 to 5 atoms): 90 to 636 s each on 4 vCPUs (AMD EPYC).", "CCSD(T) in a quadruple-zeta basis, in PySCF, 5 runs (1 to 4 atoms): 8 to 64 s each on 4 vCPUs (AMD EPYC).", "ωB97X-D3(BJ) relaxations of an anion, in PySCF (4 atoms): 18 s on 4 vCPUs (AMD EPYC)."]}